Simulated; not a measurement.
{"formula": "Tl3YSb2S6", "space_group": "C2/m", "property": "band gap", "method": {"name": "HSE06, without phonons or spin–orbit coupling, but for the values that name the coupling", "program": "dft", "known_error": "In our tests on 56 compounds of Tl, Pb or Bi, HSE06 without spin–orbit coupling missed the measured gap by 0.5 eV on average, and was usually too wide."}, "notes": ["HSE06's band edges were sought on its k-mesh, at points where the ground state's bands lie at or near their edges, and where its own levels pointed to a narrower gap. So a place that symmetry doesn't fix is usually taken from those bands, and is only rough.", "The change that spin–orbit coupling makes to the gap is from HSE06 made self-consistent with it.", "In our tests on 16 gaps under 4 eV, HSE06 with the coupling was 0.2 eV narrower than measured on average, and it can be 1 eV narrower in an ionic crystal.", "Coordinates of k are in the reciprocal axes of the conventional cell."], "structure": {"cell": {"a": 6.939, "b": 12.02, "c": 7.719, "beta": 107.4}, "sites": [["Tl", "2a", 0, 0, 0], ["Tl", "4g", 0, 0.3343, 0], ["Y", "2d", 0, 0.5, 0.5], ["Sb", "4h", 0, 0.1665, 0.5], ["S", "4i", 0.2346, 0, 0.7018], ["S", "8j", 0.2337, 0.3339, 0.7035]], "relaxed_in": "r²SCAN+rVV10", "starting_structure": "a calculated one from the Alexandria database"}, "values": {"band_gap_eV": 1.34, "gap_type": "indirect", "valence_top_at": "near k = (0, 0.67, 0)", "conduction_bottom_at": "zone-boundary point k = (0, 1, 0)", "least_direct_gap_eV": 1.42, "least_direct_gap_at": "zone-boundary point k = (0, 1, 0)", "band_gap_with_spin_orbit_eV": 1.19, "least_direct_gap_with_spin_orbit_eV": 1.27}, "ground_state": {"method": "r²SCAN+rVV10", "program": "dft", "energy_above_hull_meV_per_atom": 26, "band_gap_eV": 1.04, "band_gap_with_spin_orbit_eV": 0.89, "magnetic_order": "none"}, "notes_on_the_results": {"notes": ["At their nearest, the two edges' k-points lie 0.17 Å⁻¹ apart."]}, "run_times": {"this_property": ["HSE06 single point with band energies, 2 runs (12 atoms): 12 s (48 k-points, bands at 6 k-points) and 18 s (18 k-points, bands at 2 k-points) on 16 vCPUs.", "HSE06+SOC single point with band energies (12 atoms, 18 k-points, bands at 2 k-points): 2.2 min on 16 vCPUs (Intel Xeon).", "Together these used 43 vCPU-minutes."]}}